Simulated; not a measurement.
{"formula": "Zr3Pd2Al7", "space_group": "R-3m", "property": "optical response and colour of a metal", "method": {"name": "r²SCAN", "program": "dft", "known_error": "In our tests on 21 metals, its reflectance near 633 nm missed the measured one by 4 percentage points in the median, but by 19 to 28 in copper, TiN and AuAl₂, and in an earlier test by 38 in VN."}, "notes": ["The spectrum is that of independent particles, without local fields or spin–orbit coupling. The free electrons' damping isn't calculated, but taken as 0.1 eV. The transitions between bands are smeared by 0.1 eV, and their lifetimes, which would smooth peaks and dips, are left out.", "A reflectance is a flat surface's at normal incidence, and the colour is that of its mirror reflection in daylight. They and ε are means over polarisations. The film is free-standing and has that mean ε, and the sunlight is AM1.5G. The sphere is far smaller than the wavelength, and a value for a range is a mean over photon energy.", "The lowest plasmon is taken as the first energy at which ε₁ rises through zero with an ε₂ under 2, or under 5 if that zero is sharp. The strongest peak of energy loss can lie far higher. Over 8 eV ε₁ often grazes zero, so the plasmon can be many eV wide, and another zero could have counted. Its energy hasn't been tested against measurement."], "structure": {"cell": {"a": 5.3, "c": 25.006}, "sites": [["Zr", "3a", 0, 0, 0], ["Zr", "6c", 0, 0, 0.144], ["Pd", "6c", 0, 0, 0.3345], ["Al", "3b", 0, 0, 0.5], ["Al", "18h", 0.1635, 0.8365, 0.2511]], "relaxed_in": "r²SCAN", "starting_structure": "a calculated one from the Alexandria database"}, "values": {"unscreened_plasma_energy_of_free_electrons_eV": 3.15, "least_unscreened_plasma_energy_over_polarisations_eV": 2.87, "polarisation_of_plasmon_and_onset": "across c", "lowest_plasmon_eV": 16.53, "interband_onset_eV": null, "reflectance_percent": {"450 nm": 52, "550 nm": 52, "633 nm": 53, "650 nm": 54}, "permittivity_at_633_nm": {"ε1": 4.3, "ε2": 23}, "interband_ε2": {"0.5 eV": 41, "0.75 eV": 35, "1 eV": 25, "1.25 eV": 28, "1.5 eV": 28, "2 eV": 23, "3 eV": 17, "5 eV": 11}, "colour_CIELAB": {"L*": 77, "a*": 1, "b*": 1, "C*": 1}, "sunlight_absorbed_by_an_opaque_piece_percent": 45, "daylight_through_a_10_nm_film_percent": 21, "width_of_hyperbolic_range_eV": 0.0, "absorption_of_a_small_sphere_in_water_um2_per_um3": {"400 to 700 nm": 12, "700 to 1350 nm": 4.3}, "mean_interband_ε2_from_800_to_2500_nm": 30}, "ground_state": {"method": "r²SCAN", "program": "dft", "energy_above_hull_meV_per_atom": 16, "magnetic_order": "none"}, "notes_on_the_results": {"notes": ["The free electrons' plasma energy is 3.15 eV (3.3 across c and 2.9 along c). The plasmon is given for light polarised across c, where the crystal conducts best. That polarisation's ε₁ first rises through zero at 0.66 eV, but with an ε₂ of 33 that is too damped to count as a plasmon. The lowest zero that is sharp, or has little loss, is the plasmon at 16.53 eV.", "For light polarised across c, the ε₂ of the transitions between bands is already over 1 at 0.3 eV, the lowest energy that is looked at, so no onset is given. A clear window, in which it stays under 1 just above the plasmon, is looked for only where the plasmon lies under 5 eV.", "At 633 nm, depending on the polarisation, it reflects 52% across c and 55% along c, a contrast of 3 points.", "The absorption of a small sphere of it in water has no strong, clear peak between 0.5 and 5 eV, but rises to 48 μm² per μm³ by 5 eV. The sphere's plasmon needs ε₁ near −3.5 and a small ε₂.", "From 3.53 eV to 4.09 eV, ε₁ is negative for one polarisation and positive for another, and that is the widest of several such stretches. But to count as hyperbolic it has to be larger in size than ε₂ in both, and no such range is 0.05 eV wide. Within that stretch it comes nearest at 3.72 eV, where ε is −1.1 + 15i across c and 1.7 + 16i along c."]}, "run_times": {"this_property": ["r²SCAN single point with independent-particle optics (12 atoms, 320 k-points, 133 bands, k·p interpolation between the k-points): 84 s on 4 vCPUs (AMD EPYC)."]}}